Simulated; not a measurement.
{"material": "Pm-3m ThRh₃(110) on I4₁md NbP(101)", "family": "joints between two conductors", "design": {"substrate": "NbP", "film": "ThRh3", "fit": 1}, "method": "One abrupt interface between two stoichiometric slabs in vacuum, at 0 K, with the film strained to the substrate. Indices are on the axes of each space group's standard setting. Each crystal was relaxed beforehand in r²SCAN+rVV10 in VASP. The learned potential PET-MAD ranked its faces and endings, and with D3 chose the arrangement, and but for magnetic metals and some other magnets set the film's thinning and inner displacements and each slab's far face, which DFT holds as they are. r²SCAN+rVV10 in our DFT code (PAW, 480 eV, dipole correction) relaxed up to 6 Å on each side of the interface, and the same atoms of each slab alone, for up to three pairs of endings. The values are those of the pair with the highest work of separation less the cost of its two cuts, which is the potential's less what the bare slabs gain in DFT.", "check_against_measurements": {"summary": "The works were compared with published values for 30 pairs. The 6 pairs of solid elements, whose values rest on estimated surface energies, were 0.27 J/m² off (root mean square), but the 24 of a metal on a carbide, nitride or boride, mostly measured as liquid drops and then raised by 28% (the median by which the solid metals' calculated surface energies exceed their liquids' measured surface tensions), were 1.3 J/m² too high on average, and their differences hardly beat predicting none (1.15 against 1.26 J/m²). The work functions of 41 faces, nearly all of elements, were 0.31 eV off, and 0.11 eV too low on average. Works between other compounds, and the distance, are unchecked. About a fifth of the library was added after this comparison: most of its magnets, ordered alloys and semimetals, every crystal of over 24 atoms, and those with Pr, Nd or a noble gas.", "properties": {"work of separation": {"bar": "missed, with an error in a change of 1.18 J/m², against a bar of 0.45 and 1.44 for predicting no change", "least_change_taken_as_resolved": "1.45 J/m²"}, "contact potential": {"bar": "missed, with an error in a change of 0.41 eV, against a bar of 0.30 and 0.82 for predicting no change", "least_change_taken_as_resolved": "0.45 eV"}}}, "warnings": ["Nothing tests whether the two crystals would react, or whether this interface could be grown. Other faces, endings or oxygen contents can give very different values."], "caution": "Some of these results are doubtful; see the notes after them.", "substrate": {"formula": "NbP", "space_group": "I4_1md", "lattice_lengths_A": [3.334, 3.334, 11.399], "face": "(101)", "cells_in_the_ending": 1, "outer_planes_before_relaxing": "P, P at 0.8 Å, Nb at 1.3 Å, Nb at 2.1 Å", "bare_work_function_eV": 5.5}, "film": {"formula": "ThRh3", "space_group": "Pm-3m", "lattice_lengths_A": [4.095, 4.095, 4.095], "face": "(110)", "cells_in_the_ending": 1, "outer_planes_before_relaxing": "Rh₂, ThRh at 1.4 Å, Rh₂ at 2.9 Å", "note": "The lattice lengths are the unstrained crystal's, and the bare levels the strained film's.", "bare_work_function_eV": 4.27}, "fit": "4 cells of ThRh₃(110) on 5 of NbP(101), with [1-1-2] along [1-5-1], in 99.0 Å² and 144 atoms; the film is strained by +2.5% and +1.8% in the plane and −1.6% along its normal", "values": {"work_of_separation_J_per_m2": 4.57, "shortest_distance_across_A": 2.19, "contact_potential_eV": -1.23}, "standard_errors": {"work_of_separation_J_per_m2": 0.16, "contact_potential_eV": 0.5, "shortest_distance_across_A": 0.02}, "definitions": {"work_of_separation_J_per_m2": "The energy to part the interface into two relaxed slabs, with the film still strained.", "shortest_distance_across_A": "The shortest distance between an atom of the substrate and one of the film.", "contact_potential_eV": "The film's work function less the substrate's, on the bare faces that join.", "standard_errors": "Rough allowances for tied endings, a field in a slab, charge in r²SCAN's bands or a semimetal's gap on the k-mesh. They aren't statistical, and leave out the method's own error."}, "search": ["the learned potential PET-MAD, with D3's dispersion, relaxed 64 placings of 6 pairs of endings, and has a work of separation of 4.63 J/m² for this one", "NbP ends, before relaxing and in one cell of its face, in P, P at 0.8 Å, Nb at 1.3 Å, Nb at 2.1 Å", "ThRh₃ ends, before relaxing and in one cell of its face, in Rh₂, ThRh at 1.4 Å, Rh₂ at 2.9 Å"], "other_endings": ["in the same DFT with NbP ending in P, Nb at 0.5 Å, Nb at 1.3 Å, P at 2.4 Å, which ranks 0.14 J/m² behind: contact potential −0.24 eV and work of separation 4.26 J/m² (its joined cell's furthest atom, of Rh, moved 0.70 Å)", "in the same DFT with ThRh₃ ending in Rh, ThRh at 1.4 Å, Rh₂ at 2.9 Å, which ranks 0.53 J/m² behind: contact potential −1.58 eV and work of separation 4.06 J/m² (its joined cell's furthest atom, of Rh, moved 1.14 Å; less sure, for a rearranged bare slab)", "another pair of endings ties with the first, in this ranking or in the potential's alone, so its values could have come first"], "bonding": "shortest distance across 2.19 Å (Rh–P, the film's atom first); contacts within 1.17 times their covalent radii and 0.7 Å of both atoms' shortest: Rh–P 26.3 per nm² at 2.19–2.56 Å, Rh–Nb 4.0 per nm² at 2.70–2.88 Å", "structure": {"cell_A": [[-8.336, -5.938, 0.0], [8.336, -5.938, 0.0], [0.0, 0.0, 35.84]], "symbols": "Nb Nb P P Nb Nb P P Nb Nb P P Nb Nb P P Nb Nb P P Nb Nb P P Nb Nb P P Nb Nb P P Nb Nb P P Nb Nb P P Nb Nb P P Nb Nb P P Nb Nb P P Nb Nb P P Nb Nb P P Nb Nb P P Nb Nb P P Nb Nb P P Nb Nb P P Nb Nb P P Th Rh Rh Rh Th Rh Rh Rh Th Rh Rh Rh Th Rh Rh Rh Th Rh Rh Rh Th Rh Rh Rh Th Rh Rh Rh Th Rh Rh Rh Th Rh Rh Rh Th Rh Rh Rh Th Rh Rh Rh Th Rh Rh Rh Th Rh Rh Rh Th Rh Rh Rh Th Rh Rh Rh Th Rh Rh Rh", "substrate_atoms": 80, "positions_from_the_learned_potential_A": [[3.33, -6.09, 6.73], [-5.0, -3.67, 7.42], [5.0, -7.69, 7.69], [-3.33, -4.9, 8.78], [3.34, -7.25, 9.68], [-5.0, -4.49, 10.58], [-3.33, -2.64, 11.06], [-3.33, -5.91, 11.87], [3.33, -8.21, 12.93], [-5.0, -5.48, 13.75], [-3.34, -3.64, 14.27], [3.33, -6.89, 15.01], [3.33, -9.13, 16.12], [4.98, -6.49, 16.83], [-3.29, -4.62, 17.42], [3.34, -7.87, 18.46], [6.67, -6.09, 6.73], [-1.66, -3.67, 7.42], [0.0, -1.76, 7.69], [0.0, -4.9, 8.78], [-1.67, -1.31, 9.68], [-1.67, -4.49, 10.58], [-0.0, -2.64, 11.06], [0.0, -5.91, 11.87], [-1.67, -2.27, 12.93], [-1.67, -5.47, 13.74], [0.01, -3.64, 14.27], [6.7, -6.86, 15.06], [-1.66, -3.21, 16.09], [-0.05, -0.51, 16.99], [0.09, -4.62, 17.39], [-1.93, -1.85, 18.31], [-6.67, -6.09, 6.73], [1.67, -3.67, 7.42], [-5.0, -7.69, 7.69], [3.34, -4.9, 8.78], [1.67, -1.31, 9.68], [1.67, -4.49, 10.58], [3.33, -2.64, 11.06], [3.33, -5.91, 11.87], [1.67, -2.27, 12.93], [1.66, -5.48, 13.74], [3.33, -3.63, 14.27], [-6.69, -6.83, 15.1], [1.68, -3.16, 16.15], [-5.0, -6.45, 16.96], [3.33, -4.72, 17.2], [1.46, -1.79, 18.59], [-0.0, -6.09, 6.73], [0.0, -9.6, 7.42], [1.67, -7.69, 7.69], [-6.67, -4.9, 8.78], [0.0, -7.25, 9.68], [0.0, -10.43, 10.58], [1.67, -8.58, 11.06], [-6.67, -5.91, 11.87], [-0.0, -8.21, 12.93], [0.0, -11.41, 13.74], [1.67, -9.58, 14.27], [-0.04, -6.86, 15.06], [-0.0, -9.15, 16.09], [1.69, -6.49, 16.83], [1.63, -10.56, 17.42], [0.26, -7.79, 18.31], [-3.33, -6.09, 6.73], [5.0, -3.67, 7.42], [-1.67, -7.69, 7.69], [6.67, -4.9, 8.78], [-3.33, -7.25, 9.68], [5.0, -4.49, 10.58], [-1.67, -8.58, 11.06], [6.67, -5.91, 11.87], [-3.33, -8.21, 12.93], [5.01, -5.48, 13.74], [-1.68, -9.58, 14.26], [-3.31, -6.83, 15.1], [-3.34, -9.1, 16.15], [-1.61, -6.44, 16.99], [-1.75, -10.56, 17.38], [-3.13, -7.72, 18.59], [1.24, -2.09, 29.11], [1.24, -5.07, 29.05], [3.32, -3.54, 27.87], [3.32, -6.59, 27.87], [1.24, -5.06, 26.38], [1.24, -2.09, 26.37], [3.32, -6.55, 24.95], [3.32, -3.58, 24.95], [1.19, -2.12, 23.62], [1.14, -5.09, 23.5], [3.32, -4.13, 22.38], [3.33, -6.65, 22.01], [0.95, -5.15, 20.51], [1.93, -2.49, 20.92], [3.33, -5.8, 19.32], [3.34, -3.11, 18.68], [-2.93, -2.09, 29.11], [-2.93, -5.07, 29.05], [-0.84, -3.54, 27.87], [-0.85, -6.59, 27.87], [-2.93, -5.06, 26.38], [-2.93, -2.09, 26.37], [-0.84, -6.55, 24.95], [-0.84, -3.58, 24.95], [5.38, -8.03, 23.49], [-2.91, -5.03, 23.58], [-0.83, -3.55, 21.94], [-0.84, -6.49, 22.2], [-2.96, -5.18, 20.87], [5.05, -8.02, 20.18], [-1.27, -7.65, 19.9], [-1.53, -4.04, 18.88], [-2.93, -8.03, 29.11], [5.41, -5.07, 29.05], [-0.84, -9.48, 27.87], [-0.85, -0.66, 27.87], [5.4, -5.06, 26.38], [-2.93, -8.03, 26.37], [-0.84, -0.61, 24.95], [-0.84, -9.52, 24.95], [-2.88, -8.06, 23.62], [5.5, -5.09, 23.5], [-0.86, -9.49, 21.95], [7.48, -6.49, 22.19], [5.71, -5.14, 20.51], [-3.6, -8.43, 20.93], [-0.4, -1.71, 19.9], [-0.14, -9.98, 18.87], [1.24, -8.03, 29.11], [-7.1, -5.07, 29.05], [3.32, -9.48, 27.87], [-5.01, -6.59, 27.87], [-7.1, -5.06, 26.38], [1.24, -8.03, 26.37], [-5.01, -6.55, 24.95], [-5.01, -3.58, 24.95], [1.27, -8.03, 23.48], [1.21, -10.97, 23.58], [-5.01, -3.58, 22.06], [-5.02, -6.44, 22.3], [-7.05, -5.18, 20.87], [1.62, -8.03, 20.18], [-5.0, -6.67, 19.62], [-5.0, -4.11, 18.88]], "relaxed_positions_A": [[3.33, -6.09, 6.73], [-5.0, -3.67, 7.42], [5.0, -7.69, 7.69], [-3.33, -4.9, 8.78], [3.34, -7.25, 9.68], [-5.0, -4.49, 10.58], [-3.33, -2.64, 11.06], [-3.33, -5.91, 11.87], [3.33, -8.21, 12.93], [-5.0, -5.48, 13.77], [-3.34, -3.64, 14.27], [3.33, -6.89, 15.02], [3.33, -9.13, 16.14], [4.98, -6.47, 16.85], [-3.31, -4.64, 17.39], [3.33, -7.88, 18.46], [6.67, -6.09, 6.73], [-1.66, -3.67, 7.42], [0.0, -1.76, 7.69], [0.0, -4.9, 8.78], [-1.67, -1.31, 9.68], [-1.67, -4.49, 10.58], [-0.0, -2.64, 11.06], [0.0, -5.91, 11.87], [-1.67, -2.27, 12.93], [-1.67, -5.48, 13.75], [0.0, -3.64, 14.27], [6.7, -6.87, 15.07], [-1.66, -3.22, 16.12], [-0.05, -0.51, 17.0], [0.06, -4.63, 17.41], [-1.97, -1.84, 18.36], [-6.67, -6.09, 6.73], [1.67, -3.67, 7.42], [-5.0, -7.69, 7.69], [3.34, -4.9, 8.78], [1.67, -1.31, 9.68], [1.67, -4.49, 10.58], [3.33, -2.64, 11.06], [3.33, -5.91, 11.87], [1.67, -2.27, 12.93], [1.66, -5.48, 13.75], [3.33, -3.64, 14.28], [-6.69, -6.84, 15.11], [1.67, -3.19, 16.19], [-5.0, -6.44, 16.98], [3.33, -4.72, 17.23], [1.46, -1.82, 18.61], [-0.0, -6.09, 6.73], [0.0, -9.6, 7.42], [1.67, -7.69, 7.69], [-6.67, -4.9, 8.78], [0.0, -7.25, 9.68], [0.0, -10.43, 10.58], [1.67, -8.58, 11.06], [-6.67, -5.91, 11.87], [0.0, -8.21, 12.93], [0.0, -11.41, 13.75], [1.67, -9.58, 14.27], [-0.03, -6.87, 15.07], [-0.0, -9.16, 16.12], [1.69, -6.47, 16.85], [1.64, -10.58, 17.38], [0.3, -7.78, 18.36], [-3.33, -6.09, 6.73], [5.0, -3.67, 7.42], [-1.67, -7.69, 7.69], [6.67, -4.9, 8.78], [-3.33, -7.25, 9.68], [5.0, -4.49, 10.58], [-1.67, -8.58, 11.06], [6.67, -5.91, 11.87], [-3.33, -8.21, 12.93], [5.01, -5.48, 13.75], [-1.67, -9.58, 14.27], [-3.31, -6.84, 15.11], [-3.34, -9.13, 16.19], [-1.62, -6.44, 17.0], [-1.72, -10.57, 17.41], [-3.13, -7.75, 18.61], [1.25, -2.14, 29.15], [1.25, -5.11, 29.1], [3.33, -3.59, 27.92], [3.33, -6.64, 27.91], [1.24, -5.11, 26.42], [1.24, -2.14, 26.42], [3.33, -6.6, 24.99], [3.33, -3.63, 24.99], [1.21, -2.16, 23.65], [1.14, -5.11, 23.57], [3.33, -4.23, 22.38], [3.33, -6.74, 22.04], [0.91, -5.19, 20.53], [1.96, -2.49, 21.02], [3.33, -5.82, 19.37], [3.33, -3.15, 18.76], [-2.92, -2.14, 29.15], [-2.92, -5.11, 29.1], [-0.84, -3.59, 27.92], [-0.84, -6.64, 27.91], [-2.93, -5.11, 26.42], [-2.92, -2.14, 26.42], [-0.84, -6.6, 24.99], [-0.84, -3.63, 24.99], [5.41, -8.07, 23.52], [-2.89, -5.07, 23.65], [-0.79, -3.58, 22.0], [-0.85, -6.53, 22.22], [-2.94, -5.2, 20.89], [5.02, -8.1, 20.24], [-1.28, -7.7, 19.92], [-1.58, -4.03, 18.89], [-2.92, -8.07, 29.15], [5.41, -5.11, 29.1], [-0.84, -9.52, 27.92], [-0.84, -0.7, 27.91], [5.41, -5.11, 26.42], [-2.92, -8.08, 26.42], [-0.84, -0.66, 24.99], [-0.84, -9.56, 24.99], [-2.89, -8.1, 23.65], [5.51, -5.12, 23.57], [-0.89, -9.52, 22.01], [7.51, -6.53, 22.22], [5.75, -5.18, 20.53], [-3.63, -8.43, 21.02], [-0.39, -1.76, 19.92], [-0.08, -9.97, 18.89], [1.25, -8.07, 29.15], [-7.09, -5.11, 29.1], [3.33, -9.52, 27.92], [-5.01, -6.64, 27.91], [-7.09, -5.11, 26.42], [1.24, -8.08, 26.42], [-5.01, -6.6, 24.99], [-5.01, -3.63, 24.99], [1.25, -8.07, 23.52], [1.21, -11.01, 23.65], [-5.01, -3.56, 22.12], [-5.01, -6.37, 22.33], [-7.07, -5.2, 20.89], [1.65, -8.1, 20.24], [-5.0, -6.69, 19.67], [-5.0, -4.13, 18.86]], "largest_force_eV_per_A": 0.029}, "notes_on_the_results": {"warnings": ["The joined cell has rearranged, moving an atom of Rh in ThRh₃ by 1.3 Å, and another search could end elsewhere."]}, "run_times": ["structure search with the learned potential PET-MAD and D3 (144 atoms): 334 s on 16 vCPUs (AMD EPYC).", "r²SCAN+rVV10 relaxation of a slab in our DFT code, 7 runs (64 to 144 atoms): 54 to 662 s each on 16 vCPUs (AMD EPYC, Intel Xeon).", "r²SCAN+rVV10 single point of a slab in our DFT code, 3 runs (144 atoms): 258 to 440 s each on 60 vCPUs (AMD EPYC).", "r²SCAN+rVV10 single point of a slab in our DFT code, 4 runs (64 to 80 atoms): 87 to 124 s each on 16 vCPUs (AMD EPYC, Intel Xeon)."]}